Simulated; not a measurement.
{"step": "Si(CH3)2(N(C(CH3)(NCH3))(CH3))* → Si(CH3)(N(C(CH3)(NCH3))(CH3))* + CH3*", "face": "Co(0001)", "about": "Part of a network of reactions for the thermal atomic layer deposition of Co on itself. The slab was cut from the crystal at rev-vdW-DF2's lattice (a = 2.478, c = 4.003 Å), and is 6.0 Å thick, with its lowest 50% of atoms held. It's a magnet in rev-vdW-DF2, with up to 1.7 μB on an atom, and the learned potentials that proposed its structures take no spin. In rev-vdW-DF2's tests of this slab with Cl, CO and an adatom, a finer k-mesh than the energies' moved an energy of adsorption by up to 0.02 eV (1.2%), a wider cell (where the site was the same) by 0.01 eV (0.7%), and more held layers by 0.02 eV (0.9%), where the percentages are of those energies' mean size. r²SCAN+rVV10 makes the clean slab a stronger magnet than rev-vdW-DF2 does (1.80 μB an atom against 1.67), and can stand apart on it: counted from CH₄ and H₂, it puts a C atom 0.67 eV higher, against at most 0.13 on the pure metals without spin.", "method": "Plane-wave PAW DFT in our DFT code. rev-vdW-DF2 made the structures and vibrations, from starts that learned potentials proposed, and r²SCAN+rVV10, optB88-vdW and RPBE are single points on those structures. optB88-vdW is close kin to rev-vdW-DF2, so their agreement shows little, and RPBE has no dispersion, so it binds large fragments too weakly. A star marks what is adsorbed. Each fragment is alone in its cell on a clean face, where a film that grows is crowded and rough. Energies are electronic, with no zero-point energy unless they say so. The slab is Co64, with its lowest 32 atoms held, in a cell of 0.85 nm² by 22.5 Å, with a dipole correction. Its k-mesh is 2×2 shifted for structures and 3×3 shifted for energies, which are extrapolated from a Gaussian smearing of 0.2 eV. Each energy had a search for lower electronic states. rev-vdW-DF2's also tested for a magnet, and the other methods have spin only where it found one. Wavenumbers are with the slab held still, so by the reduced mass the stretch of a bond to one of its atoms is too low, by up to about half where that atom is much the lighter. Reactants and products are each at their lowest found, and apart, from runs that aren't among those timed here. Atoms count as bonded within 1.22 times the sum of their covalent radii plus 0.1 Å, and hollows of different stacking aren't told apart.", "search": "The learned potential PET-MAD began 18 scans and 40 guesses with the bonds half made, and refined the lowest, which it also tried at 24 other places. Another learned potential climbed from 32 copies of the lowest tops. DFT tried 4 of the lowest paths, and a lower one may exist. Moves between sites and conformers are taken to be faster than the step. One calculator jumped between all these structures, which is the likely cause of any warning on its trajectory's energy.", "known_errors": ["Against 15 barriers of small molecules on Ru, Rh, Ir and NiAl, derived from measurements (three are those of functionals that match molecular beams, one of them RPBE), the mean absolute error was 0.41 eV (46% of the mean size) in rev-vdW-DF2, 0.50 (55%) in r²SCAN+rVV10, 0.35 (39%) in optB88-vdW and 0.16 (18%) in RPBE. On average rev-vdW-DF2 put the 7 from the gas 0.56 eV (77%) too low, the 5 splittings on the surface 0.29 eV (31%) too low and the 3 recombinations 0.28 eV (22%) too high. In rev-vdW-DF2, 29 differences between them of over 0.2 eV (0.87 on average) were 58% off, and 86% had the right sign. So rev-vdW-DF2 missed our pass mark (0.2 eV and 25%, with differences under 50% off and 85% right in sign). RPBE met it. Trends between faces are barely tested. No measured case had a halogen, a precursor or a large ligand, or was on Mo or a silicide.", "A random 162 steps were searched again on PET-MAD alone, about three times as hard and from another seed. In rev-vdW-DF2 its top was over 0.1 eV lower (about 14% of a typical barrier) in 24, and that much higher in 11. Only 10 of the lower ones were converged saddles that lead to the products, and those were at most 0.5 eV lower.", "As a test of the program alone, VASP made r²SCAN+rVV10 single points on the same structures for 1099 steps of smaller fragments without spin. Its barriers differed from our DFT code's by a mean 0.004 eV (0.6% of their mean size), and by at most 0.03."], "outcome": "The top is a saddle that was converged on DFT's forces, with a negative curvature along its mode. DFT relaxations from its two sides gave the structures before and after it. Those could stop at 0.05 eV/Å, so either may be a shelf and no true minimum.", "top_above_the_reactants_eV": {"rev-vdW-DF2": 0.66, "r²SCAN+rVV10": 0.72, "optB88-vdW": 0.76, "RPBE": 0.89, "range": "0.23 eV, 30% of their mean size (0.10 eV without RPBE)"}, "reaction_energy_eV": {"rev-vdW-DF2": -0.02, "r²SCAN+rVV10": 0.08, "optB88-vdW": 0.11, "RPBE": 0.09, "range": "0.13 eV, of values near zero (0.13 eV without RPBE)", "signs": "too near zero to tell"}, "rates": {"about": "By transition-state theory, at kT/h over the highest in free energy of the top and the two sides, with no tunnelling, diffusion or count of equivalent paths. Where two fragments meet, a constant is per site, and is to be multiplied by both coverages. The adsorbate's atoms vibrate harmonically on a rigid slab, with imaginary modes and those under 50 cm⁻¹ raised to that, which understates the entropy of what is loosely bound.", "°C": [200, 300, 400], "forward": {"rev-vdW-DF2_zero_point_change_to_the_top_eV": -0.06, "rev-vdW-DF2_prefactor_over_the_top_at_300_°C_per_s": "2.8e+12", "log10_rate_constant_per_s": {"rev-vdW-DF2": [5.9, 7.1, 7.9], "r²SCAN+rVV10": [5.4, 6.6, 7.5], "optB88-vdW": [4.9, 6.3, 7.2], "RPBE": [3.6, 5.1, 6.2], "range": [2.3, 2.0, 1.7], "range_without_RPBE": [1.0, 0.8, 0.7]}}, "backward": {"rev-vdW-DF2_zero_point_change_to_the_top_eV": 0.03, "rev-vdW-DF2_prefactor_over_the_top_at_300_°C_per_s": "2.3e+12", "log10_rate_constant_per_s": {"rev-vdW-DF2": [4.7, 6.0, 7.0], "r²SCAN+rVV10": [5.2, 6.5, 7.3], "optB88-vdW": [5.1, 6.4, 7.3], "RPBE": [3.6, 5.1, 6.2], "range": [1.6, 1.4, 1.1], "range_without_RPBE": [0.5, 0.5, 0.3]}}}, "in_rev-vdW-DF2": {"apart": {"Si(CH3)2(N(C(CH3)(NCH3))(CH3))*": "N to 1 Co (×2); Si to 3 Co", "CH3*": "C to 3 Co", "Si(CH3)(N(C(CH3)(NCH3))(CH3))*": "N to 1 Co (×2); Si to 3 Co"}, "along_the_path": {"before": {"eV_against_the_top_on_the_structures_mesh": -0.65, "parting_Si16–C21_Å": 1.91, "bonded": "N to 1 Co (×2); Si to 3 Co"}, "top": {"eV_against_the_top_on_the_structures_mesh": 0.0, "parting_Si16–C21_Å": 2.33, "bonded": "N to 1 Co (×2); Si to 3 Co; C to 1 Co"}, "after": {"eV_against_the_top_on_the_structures_mesh": -0.23, "parting_Si16–C21_Å": 3.17, "bonded": "N to 1 Co (×2); Si to 3 Co; C to 3 Co"}}, "at_the_top": {"bonds_to_the_slab_Å": {"N5–Co(s)": [2.02], "N11–Co(s)": [2.27], "Si16–Co(s)": [2.19, 2.23, 2.51], "C21–Co(s)": [2.11]}, "own_bonds_Å": {"C1–N5": 1.47, "N5–C6": 1.31, "C6–C7": 1.51, "C6–N11": 1.39, "N11–C12": 1.48, "N11–Si16": 1.89, "Si16–C17": 1.9, "Si16–C21": 2.33}, "bader_charge_e": -0.06, "bader_charges_e": {"C1": 0.3, "N5": -1.11, "C6": 0.97, "C7": 0.01, "N11": -1.34, "C12": 0.29, "Si16": 1.7, "C17": -0.69, "C21": -0.37}, "work_function_eV": {"clean": 5.21, "with_it": 3.2}, "d_band_centre_of_the_bonded_atoms_when_clean_eV": -1.39, "moment_of_the_cell_μB": {"clean": 106.89, "with_it": 105.2}, "largest_move_of_a_slab_atom_Å": 0.17, "wavenumbers_cm-1": "161i 48 73 90 106 128 142 165 171 180 195 212 217 234 258 294 309 319 346 361 374 407 436 505 529 624 660 680 689 755 762 798 939 994 1014 1072 1090 1096 1101 1137 1214 1225 1279 1335 1349 1368 1385 1398 1400 1402 1404 1415 1421 1434 1440 1457 1537 2632 2859 2873 2899 2921 2930 2933 2945 2960 2969 2975 3002 3003 3019 3073", "structure_Å": "C1 0.00 0.00 2.80; H2 0.22 -0.09 3.88; H3 -1.06 0.28 2.66; H4 0.13 -1.00 2.34; N5 0.91 0.94 2.12; C6 1.32 1.98 2.80; C7 0.64 2.46 4.05; H8 1.28 2.35 4.94; H9 -0.30 1.92 4.23; H10 0.40 3.52 3.95; N11 2.41 2.71 2.34; C12 2.67 4.00 3.00; H13 2.84 3.89 4.08; H14 3.57 4.45 2.55; H15 1.84 4.71 2.82; Si16 4.04 1.91 1.80; C17 5.06 1.95 3.40; H18 4.48 1.66 4.29; H19 5.90 1.25 3.28; H20 5.48 2.95 3.54; C21 3.58 -0.36 2.05; H22 4.52 -0.84 2.35; H23 3.17 0.11 2.97; H24 2.82 -1.18 1.92; Co(s) 1.17 0.65 0.14; Co(s) 2.46 2.81 0.08; Co(s) 3.73 0.53 0.14; Co(s) 4.98 2.80 -0.02"}}, "run_times": ["a search for a fragment's poses with the learned potential PET-MAD (88 atoms): 772 s on 16 vCPUs (Intel Xeon).", "a search for a step's saddles with the learned potential PET-MAD (88 atoms): 1,132 s on 16 vCPUs (Intel Xeon).", "rev-vdW-DF2 search for a saddle and its ends in our DFT code, with the learned potential PET-MAD choosing the steps, 2 runs (88 atoms): 730 to 2,836 s each on 16 vCPUs (Intel Xeon).", "rev-vdW-DF2 relaxation of a slab in our DFT code (64 atoms): 82 s on 16 vCPUs (Intel Xeon).", "rev-vdW-DF2 single point on a slab in our DFT code, with a search for lower electronic states, 3 runs (64 to 88 atoms): 136 to 294 s each on 16 vCPUs (AMD EPYC, Intel Xeon).", "r²SCAN+rVV10 single point on a slab in our DFT code, with a search for lower electronic states, 2 runs (64 to 88 atoms): 241 to 449 s each on 16 vCPUs (AMD EPYC, Intel Xeon).", "optB88-vdW single point on a slab in our DFT code, with a search for lower electronic states, 2 runs (64 to 88 atoms): 277 to 397 s each on 16 vCPUs (Intel Xeon).", "RPBE single point on a slab in our DFT code, with a search for lower electronic states, 2 runs (64 to 88 atoms): 124 to 247 s each on 16 vCPUs (AMD EPYC, Intel Xeon).", "searches for saddles and their ends with a learned potential, and not DFT (88 atoms): 21 s on one shared H100.", "rev-vdW-DF2 force constants of an adsorbate by finite differences in our DFT code, 4 runs (88 atoms): 644 to 1,660 s each on 16 vCPUs (AMD EPYC, Intel Xeon)."]}